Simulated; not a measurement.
{"formula": "MgGaSi", "space_group": "Pnma", "property": "Bader charges", "method": {"name": "r²SCAN, with Bader's analysis of the density", "program": "our DFT code", "known_error": "In our tests on over 100 crystals, our DFT code's and VASP's mean charges of an element differed by 0.01 e in the median, and by about 0.3 e at most, in perchlorates, where our DFT code's match a calculation with all the electrons."}, "notes": ["A Bader charge is not an oxidation state: in a salt it's usually smaller, and in an alloy it also counts how the atoms share the space.", "Our own script averages the atoms' charges, and gives any maximum of the density on a bond between two like atoms of a non-metal or metalloid to those atoms.", "Electrons between the atoms, as in an electride, count as an atom's unless the density has a maximum there."], "values": {"mean_charges_e": {"Mg": 1.58, "Ga": -0.22, "Si": -1.36}, "mean_basin_volumes_Å3": {"Mg": 6.7, "Ga": 19.8, "Si": 27.2}}, "structure": {"cell": {"a": 6.479, "b": 4.026, "c": 8.224}, "sites": [["Mg", "4c", 0.0246, 0.25, 0.1701], ["Ga", "4c", 0.1573, 0.25, 0.5897], ["Si", "4c", 0.2707, 0.25, 0.891]], "relaxed_in": "r²SCAN", "starting_structure": "a calculated one from the Alexandria database"}, "ground_state": {"method": "r²SCAN", "program": "our DFT code", "energy_above_hull_meV_per_atom": 137, "magnetic_order": "none"}, "run_times": {"this_property": ["Our DFT code, r²SCAN single point with Bader charges (12 atoms, 400 k-points): 57 s on 4 vCPUs (Intel Xeon)."]}}